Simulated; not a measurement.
{"formula": "SrAg5F8", "space_group": "I-4m2", "property": "altermagnetism and spin splitting", "method": {"name": "r²SCAN", "program": "dft", "known_error": "Its classing of a given order agreed with a second analysis for all 137 antiferromagnets in our tests, so it is as sure as the calculated order and structure."}, "notes": ["These values belong to the calculated collinear order, which may well not be the real one, and another order would have others.", "The remaining notes are on the crystal's structure and ground state.", "r²SCAN can choose the wrong magnetic order, or give one to a crystal that really has none."], "caution": "The crystal's structure or ground state is in some doubt; see the notes after the results.", "structure": {"cell": {"a": 7.262, "c": 7.909}, "sites": [["Ag", "2a", 0, 0, 0], ["Ag", "8i", 0.2609, 0, 0.3591], ["Sr", "2c", 0, 0.5, 0.25], ["F", "8i", 0.1857, 0, 0.6694], ["F", "8i", 0.2999, 0, 0.0279]], "relaxed_in": "r²SCAN", "starting_structure": "a calculated one from the Alexandria database"}, "values": {"is_altermagnet": false, "largest_spin_moment_within_a_sphere_μB": 0.39}, "ground_state": {"method": "r²SCAN", "program": "dft", "energy_above_hull_meV_per_atom": 42, "magnetic_order": "antiferromagnetic"}, "notes_on_the_results": {"notes": ["In the calculated order, spins are opposed in half of the Ag1–Ag1 pairs at 6.48 Å and in all at 7.26 Å. An element's sites are numbered as they come in the structure. The real crystal's pattern can be another.", "It isn't an altermagnet, since a translation takes one spin's atoms to the other's, which makes the two spins' bands the same at every k-point. None of the orders that were searched is one.", "The remaining notes are on the crystal's structure and ground state.", "Another structure of this formula, one from Alexandria in space group I-4, lies 10 meV per atom below the crystal.", "Without a U, the gap in r²SCAN of a compound with moments on an open d shell can be several times too narrow."]}}